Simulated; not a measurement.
{"formula": "BaTeSe", "space_group": "Imm2", "property": "lattice thermal conductivity", "of": {"temperature_K": 300}, "method": {"name": "harmonic phonons by finite displacements in r²SCAN+rVV10", "program": "Our DFT code for the forces and phonopy 4.13 for the interpolation, with our own scripts for the force constants and sums", "known_error": "In our tests of r²SCAN, 11 of 136 crystals with a measured structure had an imaginary mode, and in 7 crystals whose lowest mode was at 20i to 73i cm⁻¹, VASP's lay within 9 cm⁻¹ of it."}, "notes": ["The electrons are smeared by 0.15 eV, which weakens any anomaly that comes from the Fermi surface.", "In a metal an imaginary mode can depend on the functional: in our test on a compound without moments, one of about 70i cm⁻¹ in r²SCAN was a real 75 in PBEsol.", "The k-points can move a metal's low modes far: in our tests a denser mesh raised one by half in one metal, and made a large imaginary one real in another.", "Wavevectors q are in the reciprocal axes of the conventional cell.", "The values leave out spin–orbit coupling."], "caution": "Some of these results are doubtful; see the notes after them.", "values": {"conductivity_W_per_m_K": null}, "structure": {"cell": {"a": 4.401, "b": 5.504, "c": 17.458}, "sites": [["Ba", "2a", 0, 0, 0], ["Ba", "2a", 0, 0, 0.2821], ["Te", "2a", 0, 0, 0.4767], ["Te", "2a", 0, 0, 0.6512], ["Se", "2a", 0, 0, 0.8092], ["Se", "2b", 0, 0.5, 0.6439]], "relaxed_in": "r²SCAN+rVV10", "starting_structure": "a calculated one from the Alexandria database"}, "ground_state": {"method": "r²SCAN+rVV10", "program": "our DFT code", "energy_above_hull_meV_per_atom": 101, "magnetic_order": "none"}, "notes_on_the_results": {"notes": ["No conductivity was calculated, since the Boltzmann equation needs every phonon to be real.", "The imaginary modes weren't calculated again with more k-points, although too few can make one where the bands are steep.", "There are imaginary modes at 2 of the 5 wavevectors that were calculated. The lowest calculated mode is 41i cm⁻¹ at the zone-boundary point q = (0, 0, 1). It has 59% of its kinetic energy on Te, 26% on Se and 16% on Ba, and moves the atoms mostly along a. Te moves furthest. So the crystal, as calculated, would distort at 0 K, unless zero-point motion prevents it. Heat can make such a structure stable, which harmonic phonons can't show."]}, "run_times": {"this_property": ["Our DFT code, r²SCAN+rVV10 single point, 57 runs: from 9 s (6 atoms, 384 k-points) to 60 s (12 atoms, 192 k-points) on 16 vCPUs, summing to 26 min.", "phonopy, phonon spectrum and thermal properties from given force constants (6 atoms): 1 s on 4 vCPUs (Intel Xeon).", "phonopy, phonon density of states from given force constants (6 atoms): 1 s on 4 vCPUs (AMD EPYC).", "Together these used 6.9 vCPU-hours."]}}